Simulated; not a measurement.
{"formula": "C10H12CdN2O8S2", "space_group": "P2_1/c", "property": "refractive index and optical absorption", "method": {"name": "r²SCAN+rVV10 by independent particles, moved to HSE06's gap, without excitons, local fields, phonons or spin–orbit coupling", "program": "dft", "known_error": "In our tests on 54 crystals with direct gaps over 1.2 eV, it missed the refractive index measured below the gap by 3% on average, while Abbe numbers were about a quarter too high, and absorption near the edge was often only half the measured."}, "notes": ["Local fields would lower the index and the absorption most for light polarised perpendicular to its chains.", "Coordinates of k are in the reciprocal axes of the conventional cell.", "The remaining notes are on the crystal's structure and ground state.", "The gap in r²SCAN+rVV10 is typically 20 to 30% too narrow, by our tests."], "structure": {"cell": {"a": 7.766, "b": 13.071, "c": 6.993, "beta": 95.41}, "sites": [["N", "4e", 0.2003, 0.1229, 0.1143], ["H", "4e", 0.0274, 0.2416, 0.057], ["H", "4e", 0.1237, 0.6644, 0.7327], ["H", "4e", 0.1531, 0.5726, 0.873], ["H", "4e", 0.2439, 0.1212, 0.6346], ["H", "4e", 0.3906, 0.0146, 0.179], ["H", "4e", 0.4488, 0.6717, 0.7635], ["Cd", "2a", 0, 0, 0], ["C", "4e", 0.1605, 0.2228, 0.1031], ["C", "4e", 0.2819, 0.2008, 0.6462], ["C", "4e", 0.363, 0.0958, 0.1706], ["C", "4e", 0.4515, 0.2286, 0.7026], ["C", "4e", 0.4916, 0.168, 0.2155], ["O", "4e", 0.0752, 0.5982, 0.7651], ["O", "4e", 0.1971, 0.7167, 0.1508], ["O", "4e", 0.2382, 0.582, 0.394], ["O", "4e", 0.306, 0.5494, 0.0667], ["S", "4e", 0.2943, 0.6261, 0.2171]], "relaxed_in": "r²SCAN+rVV10", "starting_structure": "a measured one from the Crystallography Open Database"}, "values": {"refractive_index_at_long_wavelengths": 1.71, "electronic_permittivity": 2.92, "refractive_index_at_589_nm": 1.74, "refractive_index_at_589_nm_by_polarisation": {"at 13° from c": 1.56, "along b": 1.81, "at 19° from a": 1.83}, "birefringence_at_long_wavelengths": 0.243, "birefringence_at_589_nm": 0.269, "abbe_number": 34, "onset_of_direct_absorption_at_1_per_μm_eV": 5.36, "onset_above_band_gap_eV": 0.08, "onset_of_direct_absorption_at_10_per_μm_eV": 5.45, "direct_absorption_at_589_nm_per_μm": 0, "efficiency_of_an_ideal_solar_cell_0.5_μm_thick_by_direct_absorption_percent": 0.0}, "ground_state": {"method": "r²SCAN+rVV10", "program": "dft", "energy_above_hull_meV_per_atom": 209, "magnetic_order": "none"}, "notes_on_the_results": {"notes": ["Every transition is moved up by 1.09 eV, which makes the least direct gap 5.35 eV, as in HSE06. The band gap in HSE06 is 5.28 eV, and without phonons nothing is absorbed between the two.", "The transition across r²SCAN+rVV10's least direct gap, at a point near k = (0.14, 0.03, 0.48), is weak: its Kane energy 2|p|²/m is 0.13 eV, as a mean over polarisations. That is summed over the 2 transitions within about 0.03 eV of the lowest. The first transition at that point whose mean Kane energy is 1 eV or more lies 0.43 eV higher. But absorption is strong just above that gap, so the transition across the least direct gap doesn't describe the edge.", "The polarisations' onsets lie close together: their spread, from where one reaches 1 per μm to where all do, is 0.08 eV.", "Up to 12 eV, the mean ε₂, smoothed by 0.1 eV, has peaks of 3.8 at 5.8 eV and 2.7 at 6.9 eV.", "The onsets share the error of HSE06's gap. In our tests on crystals other than halides to which it gave 4 to 6 eV, HSE06 missed 14 measured band gaps by 0.4 eV on average, nearly always too narrow, and 28 edges of absorption by as much, either way.", "The remaining notes are on the crystal's structure and ground state.", "Its volume ends 5% smaller than in the measured structure from which it began. The calculation leaves out thermal and zero-point expansion."]}, "run_times": {"this_property": ["HSE06 single point with band energies (70 atoms, 8 k-points, bands at 6 k-points): 38 s on 32 vCPUs (Intel Xeon).", "r²SCAN+rVV10 single point with independent-particle optics (70 atoms, 36 k-points, 18-point k-mesh for the optics, 312 bands, k·p interpolation between the k-points): 58 s on 16 vCPUs (AMD EPYC).", "r²SCAN+rVV10 single point with independent-particle optics (70 atoms, 36 k-points, 1 k-point for the optics, 106 empty bands): 50 s on 16 vCPUs (AMD EPYC).", "Together these used 49 vCPU-minutes."]}}